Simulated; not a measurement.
{"formula": "CsPb2Br5", "space_group": "I4/mcm", "property": "the elastic constants, and the bulk, shear and Young's moduli", "method": {"name": "small strains, starting from the crystal as relaxed in vdW-DF-cx", "program": "VASP 6.6.1", "run_in": "vdW-DF-cx", "as_run": ["VASP strained the relaxed crystal, in vdW-DF-cx."], "by_quantity": ["bulk modulus: vdW-DF-cx, Hill's mean"], "in_general": "The cell is strained slightly along each independent direction, its atoms are relaxed, and the elastic constants are read from the stresses, in the ground state's own method and magnetic order. The moduli are Hill's means for a dense polycrystal at 0 K. They say how a perfect crystal gives at first, and nothing of when it yields or breaks. Our DFT code, VASP or ABINIT gives the forces and stresses, and our own scripts fit the constants to them. Outside our DFT code they also relax the atoms, and they correct VASP's stress for its cutoff."}, "notes": ["VASP strained the relaxed crystal, in vdW-DF-cx."], "structure": {"cell": {"a": 8.42, "c": 14.963}, "sites": [["Cs", "4a", 0, 0, 0.25], ["Pb", "8h", 0.163, 0.663, 0], ["Br", "4c", 0, 0, 0], ["Br", "16l", 0.1515, 0.6515, 0.3694]], "relaxed_in": "vdW-DF-cx", "starting_structure": "a calculated one from the Materials Project"}, "values": {"bulk_modulus_in_GPa": 17, "shear_modulus_in_GPa": 11, "Young's_modulus_in_GPa": 27}, "notes_on_the_results": {"notes": ["Elastic constants in GPa (atoms relaxed under strains of about 1%, x along a and y in the plane of a and b): C₁₁ = 38.3, C₁₂ = 21.0, C₁₃ = 9.0, C₃₃ = 17.4, C₄₄ = 10.5, C₆₆ = 18.0.", "A polycrystal, by Hill's mean: bulk modulus 17.0 GPa, shear modulus 10.8 GPa, Young's modulus 26.8 GPa, Poisson's ratio 0.24."]}, "run_times": {"this_calculation": ["The learned potential PET-OMat, finite-difference Hessian to precondition DFT's relaxation, 5 runs (16 atoms): 8 to 14 s each on 4 vCPUs (Intel Xeon), summing to 58 s.", "VASP, vdW-DF-cx relaxation in a fixed cell for the elastic constants, 5 runs (16 atoms, 32 k-points): from 1.9 min (2 steps) to 5.1 min (3 steps) on 32 vCPUs, summing to 16 min.", "Together these used 8.7 vCPU-hours."]}}